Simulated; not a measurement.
{"formula": "KNa4Pd3F12", "space_group": "Im-3", "property": "relaxed structure and formation energy", "method": {"name": "r²SCAN", "program": "dft", "known_error": "On oxides and halides in our tests, it missed measured formation enthalpies by 0.07 eV per atom and volumes by 1% on average. Its competing phases and elements may have used any of our builds. Put on one zero, their energies agreed within 0.13 meV per atom in nine of ten, but about one magnetic run in fifty ended in another state."}, "notes": ["A learned potential took the relaxation's first steps, and DFT finished it. No distortion of lower symmetry was looked for, except any that an order of spins or orbitals brings, so the crystal may be unstable against one.", "The hull is built from a list of measured and predicted phases of these elements, in the same method. Most of those were relaxed by a learned potential and then loosely by DFT, which in a few left the potential's cell as it was.", "In our tests the cohesive energies of 22 transition metals missed by 0.4 eV per atom on average, and a compound carries its elements' errors in proportion.", "The states at the Fermi level are averaged over about 0.1 eV.", "The formation energy is relative to bcc K, bcc Na, fcc Pd (ferromagnetic in r²SCAN, unlike the real metal; the moments lower that metal by about 10 meV per Pd atom) and F₂ molecules.", "Our list of phases has no other structure of this formula, so none was compared.", "Without a U, r²SCAN can turn an insulating oxide or halide with moments into a metal.", "r²SCAN can give a metal moments that are too large, or that the real one lacks, and can choose the wrong order."], "caution": "Some of these results are doubtful; see the notes after them.", "structure": {"cell": {"a": 8.177}, "sites": [["K", "2a", 0, 0, 0], ["Na", "8c", 0.25, 0.25, 0.25], ["Pd", "6b", 0, 0.5, 0.5], ["F", "24g", 0, 0.1636, 0.3241]], "relaxed_in": "r²SCAN", "before_relaxation": {"source": "a calculated one from the Alexandria database", "space_group": "Im-3", "cell": {"a": 8.374}, "sites": [["K", "2a", 0, 0, 0], ["Na", "8c", 0.25, 0.25, 0.25], ["Pd", "6b", 0, 0.5, 0.5], ["F", "24g", 0, 0.1616, 0.3251]]}}, "values": {"formation_energy_eV_per_atom": -2.25, "energy_above_hull_meV_per_atom": 18, "cohesive_energy_eV_per_atom": 3.65, "band_gap_eV": 0.0, "states_at_fermi_level_per_eV_per_atom": 0.61, "unenhanced_sommerfeld_coefficient_mJ_per_K2_per_mol_of_atoms": 1.43, "density_g_per_cm3": 4.12, "volume_Å3_per_atom": 13.67, "magnetic_order": "ferromagnetic", "kind_of_order_is_decided_in_this_method": false, "net_moment_μB_per_formula_unit": 1.0, "dimensions_of_bonding": 3, "is_polar": false, "nearest_neighbours_Å": {"Pd–F": 1.96, "Na–F": 2.25, "K–F": 2.97}, "neighbours": {"K": "12 F at 2.97 Å [KF₁₂ icosahedron]", "Na": "6 F at 2.25 Å [NaF₆ octahedron]", "Pd": "4 F at 1.96 Å [PdF₄ square, angles 86 to 94°]", "F": "1 Pd at 1.96 Å, 2 Na at 2.25 Å and 1 K at 2.97 Å"}, "shortest_distances_of_other_pairs_Å": {"K–Na": 3.54, "Na–Pd": 3.54}, "lowest_mixture_of_other_formulas": [{"formula": "Na2PdF4", "space_group": "P2_1/c", "share_of_atoms": 0.7, "formation_energy_eV_per_atom": -2.337, "structure_is_from": "the Materials Project"}, {"formula": "K2PdF6", "space_group": "P-3m1", "share_of_atoms": 0.225, "formation_energy_eV_per_atom": -2.335, "structure_is_from": "the Materials Project"}, {"formula": "PdF2", "space_group": "Pa-3", "share_of_atoms": 0.075, "formation_energy_eV_per_atom": -1.412, "structure_is_from": "the Materials Project"}], "energy_above_that_mixture_meV_per_atom": 18}, "notes_on_the_results": {"notes": ["Through its 6 F, Na shares corners with 6 Na (Na–F–Na 131°) and 6 Pd. Through its 4 F, Pd shares corners with 8 Na. That count leaves out K.", "The PdF₂ in the mixture lies 2 meV per atom below its usual form, which is in space group P4_2/mnm (COD 2310524).", "The relaxed crystal is itself among the listed phases, one from Alexandria.", "The magnetic order is undecided, since the lowest states are too close to rank with confidence.", "Its Fermi level lies less than 0.1 eV above a gap of about 0.3 eV, with 2 electrons between them for every 20 atoms, and about 0.1 eV below a gap of about 2.0 eV, with 1 hole between them for every 20 atoms. A functional without exact exchange, or a high symmetry, can spread out a carrier that the real crystal traps."]}, "run_times": {"relaxation_and_ground_state": ["The learned potential PET-MAD, first guess at the structure, which DFT may not use (20 atoms): 16 s on 4 vCPUs (Intel Xeon).", "r²SCAN single point, 4 runs (20 atoms): from 9 s (5×5×5 k-mesh, light settings) to 18 s (108 k-points, spin-polarised, light settings) on 4 vCPUs (Intel Xeon), summing to 56 s.", "r²SCAN single point, 6 runs (spin-polarised): from 6 s (20 atoms, 7×7×7 k-mesh) to 1.8 min (40 atoms, 256 k-points) on 16 vCPUs, summing to 3.1 min.", "r²SCAN relaxation (20 atoms, 6×6×6 k-mesh, spin-polarised, 5 steps): 9 s on 16 vCPUs (Intel Xeon).", "r²SCAN single point with band energies, 2 runs (20 atoms, 8×8×8 k-mesh, spin-polarised): 20 s (bands at 23 k-points) and 33 s (bands at 57 k-points) on 16 vCPUs (Intel Xeon).", "Together these used 70 vCPU-minutes."]}}